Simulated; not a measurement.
{"formula": "BaCuAs2O7", "space_group": "P2_1/c", "property": "band gap and magnetic moments under pressure", "method": {"name": "r²SCAN, from cells of slightly less and more volume with the shape and atoms relaxed, at 0 K", "program": "dft", "known_error": "In our tests of r²SCAN on nine mostly stiff crystals without moments, the gap's dE/d ln V was on average 1.0 eV from the measured one and its dE/dP 7 meV per GPa, though a soft crystal's error per GPa can be many times that, and those tests say nothing of a magnet's slopes."}, "notes": ["The remaining notes are on the crystal's structure and ground state.", "r²SCAN can choose the wrong magnetic order, or give one to a crystal that really has none."], "caution": "Some of these results are doubtful; see the notes after them.", "structure": {"cell": {"a": 5.821, "b": 8.441, "c": 14.154, "beta": 112.73}, "sites": [["Ba", "4e", -0.0012, 0.1509, 0.2132], ["Cu", "4e", 0.3388, 0.6402, 0.6208], ["As", "4e", 0.336, 0.1821, 0.0064], ["As", "4e", 0.4036, 0.0336, 0.6557], ["O", "4e", 0.1012, 0.1587, 0.8948], ["O", "4e", 0.1609, 0.0585, 0.6874], ["O", "4e", 0.3041, 0.0909, 0.1074], ["O", "4e", 0.3308, 0.1136, 0.5336], ["O", "4e", 0.3365, 0.6249, 0.7621], ["O", "4e", 0.3713, 0.649, 0.488], ["O", "4e", 0.4911, 0.6538, 0.1498]], "relaxed_in": "r²SCAN", "starting_structure": "a calculated one from the Materials Project"}, "values": {"gap_slope_with_pressure_meV_per_GPa": null, "gap_slope_with_log_volume_eV": null, "least_direct_gap_slope_with_log_volume_eV": null, "log_moment_slope_with_log_volume": 0.06, "hydrostatic_bulk_modulus_GPa": 50.9}, "ground_state": {"method": "r²SCAN", "program": "dft", "energy_above_hull_meV_per_atom": 0, "band_gap_eV": 1.94, "magnetic_order": "antiferromagnetic"}, "notes_on_the_results": {"notes": ["With 2% less and more volume (steps of 0.02 in ln V), and the shape and atoms relaxed, in the same magnetic order, the pressure changes by +1.08 and −0.95 GPa, which is a bulk modulus of 50.9 GPa. Each 1% of volume changes a by 0.73%, b by 0.10% and c by 0.14%, and the angles too.", "The r²SCAN gap changes by −24 meV when squeezed and by +10 meV when stretched. Those make no single slope. The squeezed side alone gives a dE/d ln V of 1.18 eV and the stretched side 0.52, and neither counts as a result.", "The least direct gap changes by −24 meV when squeezed and by +11 meV when stretched. Those make no single slope. The squeezed side alone gives a dE/d ln V of 1.19 eV and the stretched side 0.56, and neither counts as a result.", "The integral of the spin density's size, which is 0.10 μB per atom, changes by −0.11% when squeezed and by +0.14% when stretched, so d ln m/d ln V is 0.06.", "The remaining notes are on the crystal's structure and ground state.", "Without a U, the gap in r²SCAN of a compound with moments on an open d shell can be several times too narrow."]}, "run_times": {"this_property": ["r²SCAN relaxation in a fixed cell, 9 runs (44 atoms, 60 k-points, spin-polarised): from 2.3 min (4 steps) to 3.7 min (6 steps) on 16 vCPUs (AMD EPYC), summing to 27 min.", "r²SCAN single point with band energies, 3 runs (44 atoms, 60 k-points, bands at 38 k-points, spin-polarised): 1.7 to 2.2 min each on 16 vCPUs (AMD EPYC), summing to 5.7 min.", "Together these used 8.8 vCPU-hours."]}}